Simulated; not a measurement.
{"formula": "Ag2Pt2O7", "space_group": "Fd-3m", "property": "magnetocrystalline anisotropy and orbital moments", "method": {"name": "r²SCAN with spin–orbit coupling, by second variation with a local stand-in for r²SCAN's exchange–correlation kernel in the spins' response", "program": "dft", "known_error": "On 20 ferromagnetic metals in our tests, given their measured structures and orders, it had the measured easy direction for 15 and the anisotropy constant within a factor of two for 10, but another order can reverse its sign."}, "notes": ["These values belong to the calculated collinear order, which may well not be the real one, and another order would have others.", "The finest k-mesh has 216 points, with 143 empty bands and a smearing of 0.1 eV.", "By its cubic symmetry the crystal has no anisotropy of second order.", "An element's sites are numbered as they come in the structure.", "The remaining notes are on the crystal's structure and ground state.", "Without a U, r²SCAN can turn an insulating oxide or halide with moments into a metal.", "r²SCAN can give a metal moments that are too large, or that the real one lacks, and can choose the wrong order."], "structure": {"origin_choice": 2, "cell": {"a": 10.053}, "sites": [["Ag", "16c", 0, 0, 0], ["Pt", "16d", 0.5, 0.5, 0.5], ["O", "8a", 0.125, 0.125, 0.125], ["O", "48f", 0.4179, 0.125, 0.125]], "relaxed_in": "r²SCAN", "starting_structure": "a calculated one from the Alexandria database"}, "values": {"anisotropy_constant_MJ_per_m3": null}, "ground_state": {"method": "r²SCAN", "program": "dft", "energy_above_hull_meV_per_atom": 12, "magnetic_order": "ferromagnetic"}, "notes_on_the_results": {"notes": ["None of the figures below is given as a value, since it is an oxide or a halide that comes out as a metal, which is often false and then spoils the anisotropy.", "Spin–orbit coupling is added to the collinear state by second variation. In r²SCAN the spin moments within atomic spheres are Pt 0.14, O1 −0.08, O2 0.11 μB. The net spin moment gives μ₀M = 0.09 T.", "Orbital moments within atomic spheres, in second variation, with the spins along a, and positive where parallel to the atom's spin: Ag −0.004; Pt 0.037; O2 0.007 μB."]}, "run_times": {"this_property": ["r²SCAN single point with force-theorem magnetic anisotropy (22 atoms, 6×6×6 k-mesh, spin-polarised): 36 s on 16 vCPUs (AMD EPYC)."]}}